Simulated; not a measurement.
{"step": "SiH2CH3* → CH3* + SiH2*", "face": "ZrSi₂(021)", "about": "Part of a network of reactions for the thermal atomic layer deposition of ZrSi2 on itself. The slab was cut from the crystal at rev-vdW-DF2's lattice (a = 3.698, b = 14.789, c = 3.674 Å), and is 8.9 Å thick, with its lowest 56% of atoms held and Si outermost. In rev-vdW-DF2 it had the lowest surface energy, by only 2.8%, of 36 endings of 9 low-index faces that aren't polar, each in its smallest cell, at chemical potentials midway between those of the film's equilibria with its two neighbouring solids. In rev-vdW-DF2's tests of this slab with Cl, CO and an adatom, a finer k-mesh than the energies' moved an energy of adsorption by up to 0.02 eV (1.3%), a wider cell (where the site was the same) by 0.03 eV (2.3%), and more held layers by 0.10 eV (7.1%), where the percentages are of those energies' mean size. By rev-vdW-DF2's static energies this ending would take up more Si even at the film's Si-poor limit, so a lone fragment here binds to a face that would probably be partly covered.", "method": "Plane-wave PAW DFT in our DFT code. rev-vdW-DF2 made the structures and vibrations, from starts that learned potentials proposed, and r²SCAN+rVV10, optB88-vdW and RPBE are single points on those structures. optB88-vdW is close kin to rev-vdW-DF2, so their agreement shows little, and RPBE has no dispersion, so it binds large fragments too weakly. A star marks what is adsorbed. Each fragment is alone in its cell on a clean face, where a film that grows is crowded and rough. Energies are electronic, with no zero-point energy unless they say so. The slab is Zr18Si36, with its lowest 30 atoms held, in a cell of 0.92 nm² by 25 Å, with a dipole correction. Its k-mesh is 2×2 shifted for structures and 3×3 for energies, which are extrapolated from a Gaussian smearing of 0.2 eV. Each energy had a search for lower electronic states. rev-vdW-DF2's also tested for a magnet, and the other methods have spin only where it found one. Wavenumbers are with the slab held still, so by the reduced mass the stretch of a bond to one of its atoms is too low, by up to about half where that atom is much the lighter. Reactants and products are each at their lowest found, and apart, from runs that aren't among those timed here. Atoms count as bonded within 1.22 times the sum of their covalent radii plus 0.1 Å, and hollows of different stacking aren't told apart.", "search": "The learned potential PET-MAD began 18 scans and 40 guesses with the bonds half made, and refined the lowest, which it also tried at 24 other places. Another learned potential climbed from 32 copies of the lowest tops. DFT tried 4 of the lowest paths, and a lower one may exist. Moves between sites and conformers are taken to be faster than the step. One calculator jumped between all these structures, which is the likely cause of any warning on its trajectory's energy.", "known_errors": ["Against 15 barriers of small molecules on Ru, Rh, Ir and NiAl, derived from measurements (three are those of functionals that match molecular beams, one of them RPBE), the mean absolute error was 0.41 eV (46% of the mean size) in rev-vdW-DF2, 0.50 (55%) in r²SCAN+rVV10, 0.35 (39%) in optB88-vdW and 0.16 (18%) in RPBE. On average rev-vdW-DF2 put the 7 from the gas 0.56 eV (77%) too low, the 5 splittings on the surface 0.29 eV (31%) too low and the 3 recombinations 0.28 eV (22%) too high. In rev-vdW-DF2, 29 differences between them of over 0.2 eV (0.87 on average) were 58% off, and 86% had the right sign. So rev-vdW-DF2 missed our pass mark (0.2 eV and 25%, with differences under 50% off and 85% right in sign). RPBE met it. Trends between faces are barely tested. No measured case had a halogen, a precursor or a large ligand, or was on Mo or a silicide.", "A random 162 steps were searched again on PET-MAD alone, about three times as hard and from another seed. In rev-vdW-DF2 its top was over 0.1 eV lower (about 14% of a typical barrier) in 24, and that much higher in 11. Only 10 of the lower ones were converged saddles that lead to the products, and those were at most 0.5 eV lower.", "As a test of the program alone, VASP made r²SCAN+rVV10 single points on the same structures for 1099 steps of smaller fragments without spin. Its barriers differed from our DFT code's by a mean 0.004 eV (0.6% of their mean size), and by at most 0.03."], "outcome": "The top is a saddle that was converged on DFT's forces, with a negative curvature along its mode. DFT relaxations from its two sides gave the structures before and after it. Those could stop at 0.05 eV/Å, so either may be a shelf and no true minimum.", "top_above_the_reactants_eV": {"rev-vdW-DF2": 1.65, "r²SCAN+rVV10": 1.8, "optB88-vdW": 1.72, "RPBE": 1.88, "range": "0.23 eV, 13% of their mean size (0.15 eV without RPBE)"}, "reaction_energy_eV": {"rev-vdW-DF2": -0.21, "r²SCAN+rVV10": -0.32, "optB88-vdW": -0.1, "RPBE": -0.03, "range": "0.29 eV, 176% of their mean size (0.22 eV without RPBE)", "signs": "too near zero to tell"}, "rates": {"about": "By transition-state theory, at kT/h over the highest in free energy of the top and the two sides, with no tunnelling, diffusion or count of equivalent paths. Where two fragments meet, a constant is per site, and is to be multiplied by both coverages. The adsorbate's atoms vibrate harmonically on a rigid slab, with imaginary modes and those under 50 cm⁻¹ raised to that, which understates the entropy of what is loosely bound.", "°C": [200, 300, 400], "forward": {"rev-vdW-DF2_zero_point_change_to_the_top_eV": -0.05, "rev-vdW-DF2_prefactor_over_the_top_at_300_°C_per_s": "7.2e+11", "log10_rate_constant_per_s": {"rev-vdW-DF2": [-5.2, -2.2, -0.1], "r²SCAN+rVV10": [-6.8, -3.6, -1.3], "optB88-vdW": [-6.0, -2.9, -0.7], "RPBE": [-7.7, -4.3, -1.9], "range": [2.5, 2.1, 1.8], "range_without_RPBE": [1.6, 1.4, 1.2]}}, "backward": {"rev-vdW-DF2_zero_point_change_to_the_top_eV": 0.0, "rev-vdW-DF2_prefactor_over_the_top_at_300_°C_per_s": "2.9e+12", "log10_rate_constant_per_s": {"rev-vdW-DF2": [-7.4, -3.9, -1.5], "r²SCAN+rVV10": [-10.2, -6.2, -3.4], "optB88-vdW": [-7.0, -3.6, -1.2], "RPBE": [-7.9, -4.3, -1.8], "range": [3.2, 2.6, 2.2], "range_without_RPBE": [3.2, 2.6, 2.2]}}}, "in_rev-vdW-DF2": {"apart": {"SiH2CH3*": "Si to 1 Si and 1 Zr; H to 1 Zr", "CH3*": "C to 1 Si and 1 Zr; H to 1 Zr", "SiH2*": "Si to 2 Si and 2 Zr; H to 1 Zr"}, "along_the_path": {"before": {"eV_against_the_top_on_the_structures_mesh": -0.31, "parting_C1–Si5_Å": 1.94, "bonded": "Si to 2 Si and 2 Zr; H to 1 Zr"}, "top": {"eV_against_the_top_on_the_structures_mesh": 0.0, "parting_C1–Si5_Å": 2.53, "bonded": "C to 1 Zr; Si to 2 Si and 2 Zr; H to 1 Zr"}, "after": {"eV_against_the_top_on_the_structures_mesh": -0.02, "parting_C1–Si5_Å": 2.87, "bonded": "C to 1 Zr; Si to 2 Si and 2 Zr; H to 1 Zr"}}, "at_the_top": {"bonds_to_the_slab_Å": {"C1–Zr(s)": [2.59], "Si5–Si(s)": [2.38, 2.38], "Si5–Zr(s)": [2.79, 2.81], "H7–Zr(s)": [2.06]}, "own_bonds_Å": {"C1–H2": 1.1, "C1–H3": 1.1, "C1–H4": 1.1, "Si5–H6": 1.49, "Si5–H7": 1.62}, "bader_charge_e": -0.62, "bader_charges_e": {"C1": -0.47, "H2": -0.0, "H3": -0.0, "H4": -0.0, "Si5": 1.09, "H6": -0.59, "H7": -0.64}, "work_function_eV": {"clean": 4.95, "with_it": 4.69}, "d_band_centre_of_the_bonded_atoms_when_clean_eV": 1.3, "largest_move_of_a_slab_atom_Å": 0.31, "wavenumbers_cm-1": "128i 159 176 280 286 291 315 523 573 638 654 700 1140 1256 1382 1399 1482 2174 2892 2949 2993", "structure_Å": "C1 0.00 0.00 1.39; H2 -0.31 -0.87 1.99; H3 0.69 0.62 1.98; H4 -0.91 0.61 1.27; Si5 2.08 -1.40 1.10; H6 2.02 -1.36 2.58; H7 3.43 -2.30 1.00; Zr(s) 0.62 -0.42 -1.09; Zr(s) 3.56 -2.39 -1.05; Si(s) 3.23 0.41 0.08; Si(s) 0.83 -3.14 0.08"}}, "run_times": ["a search for a fragment's poses with the learned potential PET-MAD (61 atoms): 136 s on 16 vCPUs (AMD EPYC).", "a search for a step's saddles with the learned potential PET-MAD (61 atoms): 501 s on 16 vCPUs (AMD EPYC).", "rev-vdW-DF2 search for a saddle and its ends in our DFT code, with the learned potential PET-MAD choosing the steps, 2 runs (61 atoms): 237 to 386 s each on 16 vCPUs (AMD EPYC, Intel Xeon).", "rev-vdW-DF2 relaxation of a slab in our DFT code (54 atoms): 18 s on 16 vCPUs (AMD EPYC).", "rev-vdW-DF2 single point on a slab in our DFT code, with a search for lower electronic states, 3 runs (54 to 61 atoms): 11 to 229 s each on 16 vCPUs (AMD EPYC, Intel Xeon).", "r²SCAN+rVV10 single point on a slab in our DFT code, with a search for lower electronic states, 2 runs (54 to 61 atoms): 86 to 105 s each on 16 vCPUs (Intel Xeon).", "optB88-vdW single point on a slab in our DFT code, with a search for lower electronic states, 2 runs (54 to 61 atoms): 42 to 50 s each on 16 vCPUs (Intel Xeon).", "RPBE single point on a slab in our DFT code, with a search for lower electronic states, 2 runs (54 to 61 atoms): 16 to 49 s each on 16 vCPUs (AMD EPYC, Intel Xeon).", "searches for saddles and their ends with a learned potential, and not DFT (61 atoms): 17 s on one shared H100.", "rev-vdW-DF2 force constants of an adsorbate by finite differences in our DFT code, 2 runs (61 atoms): 213 to 511 s each on 16 vCPUs (Intel Xeon)."]}